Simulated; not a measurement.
{"formula": "BaIn4F12", "space_group": "Im-3m", "property": "relaxed structure and formation energy", "method": {"name": "r²SCAN", "program": "dft", "known_error": "On oxides and halides in our tests, it missed measured formation enthalpies by 0.07 eV per atom and volumes by 1% on average. Its competing phases and elements may have used any of our builds. Put on one zero, their energies agreed within 0.13 meV per atom in nine of ten, but about one magnetic run in fifty ended in another state."}, "notes": ["A learned potential took the relaxation's first steps, and DFT finished it. No distortion of lower symmetry was looked for, except any that an order of spins or orbitals brings, so the crystal may be unstable against one.", "The hull is built from a list of measured and predicted phases of these elements, in the same method. Most of those were relaxed by a learned potential and then loosely by DFT, which in a few left the potential's cell as it was.", "The states at the Fermi level are averaged over about 0.1 eV.", "The formation energy is relative to bcc Ba, tetragonal In and F₂ molecules.", "Our list of phases has no other structure of this formula, so none was compared."], "caution": "Some of these results are doubtful; see the notes after them.", "structure": {"cell": {"a": 8.636}, "sites": [["Ba", "2a", 0, 0, 0], ["In", "8c", 0.25, 0.25, 0.25], ["F", "24h", 0, 0.2329, 0.2329]], "relaxed_in": "r²SCAN", "before_relaxation": {"source": "a calculated one from the Alexandria database", "space_group": "Im-3", "cell": {"a": 8.755}, "sites": [["Ba", "2a", 0, 0, 0], ["In", "8c", 0.25, 0.25, 0.25], ["F", "24g", 0, 0.227, 0.2392]]}}, "values": {"formation_energy_eV_per_atom": -2.824, "energy_above_hull_meV_per_atom": 141, "cohesive_energy_eV_per_atom": 4.13, "band_gap_eV": 0.0, "states_at_fermi_level_per_eV_per_atom": 0.11, "unenhanced_sommerfeld_coefficient_mJ_per_K2_per_mol_of_atoms": 0.25, "density_g_per_cm3": 4.25, "volume_Å3_per_atom": 18.94, "magnetic_order": "none", "dimensions_of_bonding": 3, "is_polar": false, "nearest_neighbours_Å": {"In–F": 2.17, "Ba–F": 2.84}, "neighbours": {"Ba": "12 F at 2.84 Å [BaF₁₂ cuboctahedron]", "In": "6 F at 2.17 Å [InF₆ octahedron, angles 82 to 98°]", "F": "2 In at 2.17 Å (169° apart) and 1 Ba at 2.84 Å"}, "shortest_distances_of_other_pairs_Å": {"Ba–In": 3.74}, "lowest_mixture_of_other_formulas": [{"formula": "BaIn2F8", "space_group": "C2/m", "share_of_atoms": 0.647, "formation_energy_eV_per_atom": -3.22, "structure_is_from": "Alexandria"}, {"formula": "InF2", "space_group": "C2/c", "share_of_atoms": 0.353, "formation_energy_eV_per_atom": -2.498, "structure_is_from": "Alexandria"}], "energy_above_that_mixture_meV_per_atom": 141}, "notes_on_the_results": {"notes": ["The crystal's relaxation began in space group Im-3 with 17 atoms in the primitive cell, and ended within 0.03 Å of the higher symmetry of space group Im-3m.", "Through its 12 F, Ba shares faces with 8 In. Through its 6 F, In shares faces with 2 Ba, and corners with 6 In (In–F–In 169°).", "No moments survive from a start with parallel spins.", "Its Fermi level lies about 2.1 eV above a gap of about 3.9 eV, with 2 electrons between them for every 17 atoms.", "In our runs, under 1% of the halogen-rich crystals that began from a measured structure were metals without moments. So the real crystal may distort, split its valences or take moments, and have a gap, though HSE06 seldom opened one in such a metal's own structure."]}, "run_times": {"relaxation_and_ground_state": ["The learned potential PET-MAD, first guess at the structure, which DFT may not use (17 atoms): 10 s on 4 vCPUs (AMD EPYC).", "r²SCAN single point, 3 runs (17 atoms): from 7 s (4×4×4 k-mesh, light settings) to 11 s (3×3×3 k-mesh, spin-polarised) on 4 vCPUs (AMD EPYC), summing to 28 s.", "r²SCAN relaxation (17 atoms, 4×4×4 k-mesh, 8 steps): 22 s on 4 vCPUs (AMD EPYC).", "r²SCAN relaxation, 2 runs (17 atoms): 4 s (5×5×5 k-mesh, 4 steps) and 12 s (9×9×9 k-mesh, 2 steps) on 16 vCPUs (AMD EPYC).", "r²SCAN single point with band energies (17 atoms, 6×6×6 k-mesh, bands at 59 k-points): 13 s on 16 vCPUs (AMD EPYC).", "Together these used 12 vCPU-minutes."]}}